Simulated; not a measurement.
{"formula": "SnGeTe2", "space_group": "Pm", "property": "surface energy and band edges", "of": {"face": "(0 0 1)", "terminations": ["Ge, with Te at 0.21 Å beneath it as cut", "Te, with Sn at 0.18 Å beneath it as cut"]}, "method": {"name": "r²SCAN+rVV10 on a slab", "program": "dft"}, "notes": ["The cut breaks 5.2 Ge–Te (2.81 Å) and 5.2 Sn–Te (3.22 Å) bonds per nm², for the two new faces together.", "The slab's two sides differ, so its energy and stress are their means, and any pair of numbers is in the order of the terminations.", "The slab is bare and stoichiometric. A learned potential (PET-OMat) chose its cut.", "The values leave out spin–orbit coupling.", "The remaining notes are on the crystal's structure and ground state.", "With spin–orbit coupling a gap in r²SCAN+rVV10 is usually too narrow, so it needn't be nearer the real one than the gap without."], "caution": "Some of these results are doubtful; see the notes after them.", "structure": {"cell": {"a": 4.478, "b": 4.32, "c": 6.234, "beta": 92.43}, "sites": [["Sn", "1a", 0, 0, 0], ["Ge", "1b", 0.4589, 0.5, 0.5198], ["Te", "1a", 0.0429, 0, 0.4858], ["Te", "1b", 0.5253, 0.5, 0.9706]], "relaxed_in": "r²SCAN+rVV10", "starting_structure": "an ordered model of a disordered alloy, made by putting other elements into a structure from the Materials Project or the Crystallography Open Database and relaxing it with the learned potential PET-OMat", "slab": {"atoms": 16, "thickness_A": 24.9, "surface_cell": {"a": 4.32, "b": 4.48, "gamma": 90.0}}}, "values": {"mean_surface_energy_J_per_m2": null, "ionisation_energy_eV": null, "electron_affinity_eV": null}, "ground_state": {"method": "r²SCAN+rVV10", "program": "dft", "energy_above_hull_meV_per_atom": 34, "magnetic_order": "none"}, "notes_on_the_results": {"notes": ["As cut, the slab seems to have an electric field inside, from a polar cut or from charge that passes between its sides, and it wasn't relaxed. Another termination of this face needn't have one. Such a field tilts a slab's levels, and makes its energy depend on its thickness. So its figures are unreliable, and none is given as a value.", "The remaining notes are on the crystal's structure and ground state.", "In r²SCAN+rVV10, a gap as narrow as this crystal's is often half the real one, or less."], "on_the_method": {"known_error": "None applies, since it gives no value."}}, "run_times": {"this_property": ["The learned potential PET-OMat, first guess at the structure, which DFT may not use (4 atoms): 8 s on 4 vCPUs (Intel Xeon).", "The learned potential PET-OMat, screening and relaxations of candidate slabs, 6 runs (at most 128 atoms): from 26 s (1 face) to 1.8 min (13 faces) on 16 vCPUs, summing to 4.3 min.", "r²SCAN+rVV10 single point, 18 runs: from 13 s (32 atoms, 6 k-points, cell with vacuum) to 78 s (48 atoms, 20 k-points, cell with vacuum) on 16 vCPUs (AMD EPYC), summing to 10 min.", "r²SCAN+rVV10 single point, 6 runs: from 11 s (4 atoms, 280 k-points) to 30 s (8 atoms, 160 k-points) on 4 vCPUs, summing to 1.8 min.", "r²SCAN+rVV10 relaxation in a fixed cell, 4 runs (12 k-points, cell with vacuum): from 52 s (32 atoms, 7 steps) to 91 s (32 atoms, 5 steps) on 16 vCPUs, summing to 4.9 min.", "r²SCAN+rVV10 single point with band energies, 2 runs (48 atoms, 20 k-points, bands at 20 k-points, cell with vacuum): 1.9 to 2.3 min each on 16 vCPUs (AMD EPYC).", "r²SCAN+rVV10 single point with band energies, 2 runs (4 atoms, bands at 1 k-point): 9 s (144 k-points) and 9 s (168 k-points) on 4 vCPUs (AMD EPYC).", "HSE06 single point with band energies, 3 runs (4 atoms, 144 k-points, bands at 5 k-points): 19 to 25 s each on 16 vCPUs (AMD EPYC), summing to 64 s.", "HSE06 single point, 2 runs (32 atoms, 6 k-points, cell with vacuum): 13 to 15 min each on 16 vCPUs (AMD EPYC).", "Together these used 14 vCPU-hours.", "These runs were for 9 cuts of its faces together."]}}